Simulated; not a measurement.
{"material": "rutile TiO₂, as a (111) film strained 50% of the way to the lattice of IrO₂", "wanted": "its permittivity, soft modes and gap, as a capacitor's dielectric", "series": ["rutile TiO₂, as a (hkl) film strained 50% of the way to the lattice of IrO₂: the film's plane changes", "rutile TiO₂, as a (111) film strained 50% of the way to the lattice of an electrode: the electrode changes", "rutile TiO₂, as a (111) film strained towards the lattice of IrO₂: the share of the misfit changes"], "method": "Plane-wave PAW DFT in VASP 6.6.1 (a patched build, r10), at 0 K and without spin, in a neutral periodic cell, Ti₈O₁₆. It has a cutoff of 600 eV, mostly the GW potentials, a correction for Pulay stress, and 16 k-points, moved a quarter of a step off Γ. The learned potential PET-MAD searched for distortions from 33 shaken starts, and PBEsol relaxed its lowest minimum. As that was polar, PBEsol also relaxed three starts with rutile's vibration at (½, ½, ¼) in place of the polar shift, and went on from one that ended lower. Each functional relaxed the atoms and the lattice itself, and went on downhill wherever a vibration at Γ was unstable, alone or with a strain, whose stiffness was taken from the learned potential. So only distortions with this cell's period were tried. The film is a bulk cell with no surfaces, which can stretch and shear out of its plane. Its strain is counted from the stress-free cell's lattice in the same functional, made tetragonal at its own volume, and is positive in tension. The electrode gives only its lattice, which is relaxed in that functional without spin. The misfit is between the two crystals' lattices, each averaged to its ideal phase's symmetry. Force constants are by central differences: along all 69 directions in PBEsol, and along the soft and polar ones (13 in r²SCAN+rVV10 and 15 in the LDA) in the others, with PBEsol's between the rest. Optical permittivities and Born charges are by perturbation theory, which VASP doesn't have for meta-GGAs. So each permittivity that is labelled r²SCAN+rVV10 has that functional's structure and forces, but PBEsol's optical part and Born charges on that structure. For fields of 1 MV/cm, the atoms are relaxed at fixed strain under the field's forces on their zero-field Born charges, with the symmetry that the field leaves. Gaps are on a finer mesh through Γ. A hybrid's is for the r²SCAN+rVV10 structure, as PBEsol's gap there plus the hybrid's change from it on a coarse mesh. The dielectric-dependent hybrid is PBE0 with its share of exact exchange set to 1 over PBEsol's mean optical permittivity there.", "definitions": "Permittivities are relative and at fixed strain, for one domain with classical ions at 0 K, and have no part from moving walls, hopping defects or carriers. a, b and c are the conventional axes of the ideal rutile structure, as this cell deforms them. Where it shears them, values along a, b and c are along the three perpendicular directions that lie nearest to them. A mean is a third of the trace. A numerical range is for every force constant being 0.1 eV/Å² stiffer or softer, and a permittivity is given as over a value where a direction that carries a dipole is too flat to resolve. The permittivity between two fields is the change in electric displacement over the change in field, each applied to the relaxed cell. An axis's soft mode is the lowest transverse vibration that gives at least a tenth of the ions' permittivity along it, or else the one that gives most. Where several give about a tenth, a slight change in the forces can change which that is. Even with no strain, a film's plane can split equal vibrations, and so their share. A negative frequency is an imaginary one. A polar distortion is one that allows a polarisation which the ions on their ideal sites wouldn't, and may be only a dopant's off-centring. Shifts are from the nearest ideal sites, less the anions' mean shift. Their polarisation has no part from the electrons, and includes that of the atoms that move around a dopant or vacancy, which isn't ferroelectricity. Space groups hold within 0.012 Å, and coordinations are Hoppe's effective ones. A cell's framework is the bonds of the cations on Ti's sites, up to 1.3 times each one's mean length. The cell counts as its phase while it keeps most of the ideal framework's bonds, gains few others, and keeps roughly its shape, so it may be tilted, distorted, or rebuilt around a dopant.", "known_errors": ["Against measurements, where the first method is judged by marks that were set beforehand. In these checks alone, a cell with any polar distortion counts as having a 1/ε of 0, since none of the measured crystals is ferroelectric.", "1/ε of rutile, anatase, SnO₂ and GeO₂ at room temperature, in r²SCAN+rVV10, PBEsol and the LDA: 7 values are off by a mean 27%, 31% and 21%, or with signs −23%, −31% and −19% (mark 20%). That misses.", "1/ε of rutile, titanates and BaZrO₃ under 50 K, in r²SCAN+rVV10, PBEsol and the LDA: 6 values are off by a mean 32%, 49% and 31%, or with signs −27%, −49% and −2.7% (mark 20%). That misses.", "1/ε between undoped oxides or their axes, in r²SCAN+rVV10, PBEsol and the LDA: 20 changes are off by 23%, 24% and 26% of their mean size (mark 50%); the sign is right in 20, 20 and 20 of 20 (mark 80%). That passes. Scored again afterwards, with each polar cell's own permittivity: 20 changes are off by 24%, 26% and 26% of their mean size; the sign is right in 20, 19 and 20 of 20.", "Anatase's soft mode under strain, with no measurement on strained rutile, in r²SCAN+rVV10, PBEsol and the LDA: 3 changes are off by 113%, 121% and 62% of their mean size (mark 50%); the sign is right in 3, 3 and 3 of 3 (mark 100%). That misses.", "SrTiO₃'s permittivity between ±1 MV/cm at room temperature, from a fit that is probably extrapolated, and which of two directions in rutile a field lowers more, in r²SCAN+rVV10, PBEsol and the LDA: 1 value is off by 39%, 54% and 17%, or with signs 39%, 54% and 17% (mark 30%); the sign is right in 1, 1 and 1 of 1 (mark 100%). That misses.", "Undoped oxides' soft modes at room temperature, in r²SCAN+rVV10, PBEsol and the LDA: 11 values are off by a mean 17%, 27% and 15%, or with signs −14%, −27% and −9% (mark 15%). That misses.", "Lattice constants from rutile to RuO₂, IrO₂ and SnO₂, in r²SCAN+rVV10, PBEsol and the LDA: 6 changes are off by 10%, 17% and 16% of their mean size (mark 20%); the sign is right in 6, 6 and 6 of 6 (mark 100%). That passes.", "Undoped oxides' lattice constants at room temperature, in r²SCAN+rVV10, PBEsol and the LDA: 12 values are off by a mean 0.2%, 0.3% and 1.2%, or with signs −0.2%, −0.3% and −1.2% (mark 0.5%). That passes.", "Undoped oxides' optical permittivity, which for the first method is PBEsol's on its structure, in r²SCAN+rVV10, PBEsol and the LDA: 7 values are off by a mean 15%, 16% and 15%, or with signs 15%, 16% and 15% (mark 10%). That misses.", "Undoped oxides' gaps, mostly optical ones, in HSE06, the dielectric-dependent hybrid, r²SCAN+rVV10, PBEsol and the LDA: 18 values are off by a mean 8%, 6%, 29%, 42% and 40%, or with signs −2.6%, 3.0%, −29%, −42% and −40% (mark 10%); 11 changes are off by 38%, 20%, 38%, 48% and 43% of their mean size (mark 50%); the sign is right in 10, 11, 10, 9 and 10 of 11 (mark 80%). That passes.", "Undoped rutile TiO₂ is much too soft here. Its permittivity in r²SCAN+rVV10 is about 270 along a and 440 along c, against a measured 90 and 167 at room temperature, and 115 and 251 at 4 K (Samara and Peercy). So it probably turns polar too readily with strain or dopants. In PBEsol even the stress-free crystal distorts, by its vibration at (½, ½, ¼), which the real one doesn't.", "A ferroelectric cell's permittivity is that of one frozen domain. So a dopant or strain that makes it more polar can lower it here, and yet raise it at room temperature, by bringing the Curie point nearer. No such permittivity has a check against measurements.", "A finer k-mesh moved a soft mode's force constant by up to 0.1 eV/Å² in rutile, anatase and SrTiO₃, which is about 3% of a permittivity of 100, and 30% of one of 1,000. Equivalent axes can differ by as much. Four cases were repeated whole on finer meshes, which moved their gaps by under 1%.", "In the first 63 repeats in Quantum ESPRESSO, with other potentials, PBEsol's 1/ε differed by a median 3%. Soft crystals differed more: KTaO₃'s permittivity was about 330 here and 2,500 there, and BaO's 109 and 75.", "The learned potential slightly favours polar forms. Of the first 135 cells that were searched again from another seed, two ended lower, by 1 and 4 meV per formula unit. "], "doubts": ["Some of these results are doubtful; see the notes after them."], "static_permittivity_normal_to_the_film": {"r²SCAN+rVV10": 264, "PBEsol": 365, "LDA": 272}, "static_permittivity_along_a_b_c": {"r²SCAN+rVV10": [182, 182, 396], "PBEsol": [171, 171, 640], "LDA": [204, 204, 435]}, "mean_static_permittivity": {"r²SCAN+rVV10": 254, "PBEsol": 327, "LDA": 281}, "principal_static_permittivities": {"r²SCAN+rVV10": [122, 220, 418], "PBEsol": [135, 193, 650], "LDA": [109, 245, 489]}, "optical_permittivity_along_a_b_c": {"PBEsol on the r²SCAN+rVV10 structure": [7.33, 7.33, 8.72], "PBEsol": [7.21, 7.21, 8.65], "LDA": [7.44, 7.44, 8.8]}, "normal to the film": {"static_permittivity's_numerical_range": {"r²SCAN+rVV10": [246, 286], "PBEsol": [318, 460], "LDA": [254, 295]}, "permittivity_between_fields_of_±1_MV_per_cm": {"r²SCAN+rVV10": 291, "PBEsol": 363, "LDA": 255}, "polarisation_gained_in_each_field_uC_per_cm2": {"r²SCAN+rVV10": [25.68, 25.68], "PBEsol": [32.01, 32.01], "LDA": [22.46, 22.46]}, "energy_stored_in_each_field_J_per_cm3": {"r²SCAN+rVV10": [12.58, 12.58], "PBEsol": [16.11, 16.11], "LDA": [10.02, 10.02]}}, "soft_mode_along_a_b_c_per_cm": {"r²SCAN+rVV10": [70, 70, 70], "PBEsol": [88, 88, 57], "LDA": [67, 67, 67]}, "its_share_of_the_ions'_permittivity": {"r²SCAN+rVV10": [0.11, 0.11, 0.51], "PBEsol": [0.27, 0.27, 0.66], "LDA": [0.18, 0.18, 0.59]}, "the_cell's_lowest_and_highest_optical_vibration_per_cm": {"PBEsol": [22, 806]}, "gap_eV": {"r²SCAN+rVV10": 2.23, "PBEsol": 1.88, "LDA": 1.84, "HSE06": 3.43, "dielectric-dependent hybrid": 3.03}, "dielectric-dependent_hybrid's_share_of_exact_exchange": 0.128, "space_group": {"r²SCAN+rVV10": "C2/m", "PBEsol": "C2/m", "LDA": "C2/m"}, "a_b_c_A": {"r²SCAN+rVV10": [4.565, 4.565, 2.968], "PBEsol": [4.573, 4.573, 2.956], "LDA": [4.53, 4.53, 2.938]}, "angles_deg": {"r²SCAN+rVV10": [90.4, 90.4, 89.1], "PBEsol": [90.4, 90.4, 89.0], "LDA": [90.5, 90.5, 89.1]}, "volume_per_formula_unit_A3": {"r²SCAN+rVV10": 30.92, "PBEsol": 30.91, "LDA": 30.14}, "mean_polar_shift_of_Ti_along_a_b_c_A": {"r²SCAN+rVV10": [0.0, 0.0, 0.0], "PBEsol": [0.0, 0.0, 0.0], "LDA": [0.0, 0.0, 0.0]}, "as_a_film": {"normal_along_a_b_c": [0.48, 0.48, 0.74], "electrode's_a_c_A": {"r²SCAN+rVV10": [4.474, 3.161], "PBEsol": [4.472, 3.154], "LDA": [4.44, 3.14]}, "strain_of_a_c_that_sets_the_plane_percent": {"r²SCAN+rVV10": [-1.2, 3.56], "PBEsol": [-1.31, 3.66], "LDA": [-1.23, 3.78]}, "mean_stress_in_the_plane_GPa": {"r²SCAN+rVV10": -1.0, "PBEsol": -1.2, "LDA": -0.9}, "energy_over_the_stress-free_cell_meV_per_formula_unit": {"r²SCAN+rVV10": 8.1, "PBEsol": 7.4, "LDA": 9.1}}, "what_explains_them_in_r²SCAN+rVV10": {"by_element": {"Ti": {"mean_bond_A": 1.95, "shortest_bond_A": 1.893, "coordination": 5.9, "largest_shift_A": 0.1, "mean_PBEsol_born_charge_along_a_b_c_e": [6.24, 6.24, 7.55]}, "O": {"largest_shift_A": 0.01, "mean_PBEsol_born_charge_along_a_b_c_e": [-3.12, -3.12, -3.77]}}, "framework's_bonds": {"ideal": 48, "lost": 0, "new": 0}, "valence_edge": {"over_the_mean_potential_at_the_oxygen_cores_eV": 122.8, "elements'_shares": {"O": 0.98}}, "conduction_edge": {"over_the_mean_potential_at_the_oxygen_cores_eV": 125.03, "elements'_shares": {"Ti": 0.97}}}, "changes": {"from": "rutile TiO₂, as a (111) film at 0% biaxial strain", "1000 over the static permittivity normal to the film": {"r²SCAN+rVV10": 1.0, "PBEsol": 1.0, "LDA": 0.0, "methods_agree_on_the_sign": "too close to tell"}, "1000 over the mean static permittivity": {"r²SCAN+rVV10": 0.8, "PBEsol": 1.0, "LDA": -0.5, "methods_agree_on_the_sign": "no"}, "the permittivity between fields of ±1 MV/cm normal to the film": {"r²SCAN+rVV10": 37.0, "PBEsol": 28.0, "LDA": 35.0, "methods_agree_on_the_sign": "yes"}, "the gap, in eV": {"r²SCAN+rVV10": 0.02, "PBEsol": 0.01, "LDA": 0.0, "HSE06": 0.03, "dielectric-dependent hybrid": 0.03, "methods_agree_on_the_sign": "too close to tell"}}, "r²SCAN+rVV10_structure": {"cell_A": [[4.599, 4.599, -0.176], [4.529, -4.529, 0.0], [-4.634, -0.105, -5.847]], "fractional_positions": {"Ti": "0.3906 0.8751 0.7502; 0.1250 0.6250 0.2500; 0.8594 0.3749 0.7498; 0.2389 0.2500 0.5001; 0.6250 0.1250 0.2500; 0.0111 0.0000 0.9999; 0.7610 0.7500 0.4999; 0.4890 0.5000 0.0001", "O": "0.3745 0.1794 0.7500; 0.3745 0.5705 0.7500; 0.0554 0.7504 0.5008; 0.4456 0.7492 0.4983; 0.1250 0.3205 0.2500; 0.1250 0.9295 0.2500; 0.1946 0.4996 0.9992; 0.8755 0.0706 0.7500; 0.8755 0.6795 0.7500; 0.5538 0.2502 0.5005; 0.9443 0.2495 0.4991; 0.6250 0.4294 0.2500; 0.3057 0.0005 0.0009; 0.6962 0.9998 0.9995; 0.6250 0.8206 0.2500; 0.8044 0.5008 0.0017"}}, "notes_on_the_results": {"doubts": ["In r²SCAN+rVV10 and the LDA a vibration is so flat that the space group, and the directions of any tilts or polarisation, aren't settled."]}, "run_times": ["a search with the learned potential PET-MAD, 3 runs (12 to 24 atoms): 35 to 116 s each on 16 vCPUs (AMD EPYC).", "PBEsol relaxation in VASP, 11 runs (12 to 24 atoms): 243 to 1,189 s each on 16 vCPUs (AMD EPYC, Intel Xeon).", "PBEsol forces on displaced atoms in VASP, 15 runs (24 atoms): 512 to 1,261 s each on 16 vCPUs (AMD EPYC, Intel Xeon).", "r²SCAN+rVV10 relaxation in VASP, 3 runs (12 to 24 atoms): 990 to 1,492 s each on 16 vCPUs (AMD EPYC).", "PBEsol permittivity and Born charges by perturbation theory in VASP, 3 runs (24 atoms): 1,226 to 1,343 s each on 16 vCPUs (AMD EPYC).", "r²SCAN+rVV10 forces on displaced atoms in VASP, 7 runs (24 atoms): 636 to 1,059 s each on 16 vCPUs (AMD EPYC, Intel Xeon).", "r²SCAN+rVV10 relaxation under constant forces in VASP, 4 runs (24 atoms): 795 to 2,022 s each on 16 vCPUs (AMD EPYC).", "r²SCAN+rVV10 levels on a fine mesh in VASP (24 atoms): 661 s on 16 vCPUs (AMD EPYC).", "PBEsol relaxation under constant forces in VASP, 2 runs (24 atoms): 543 to 1,247 s each on 16 vCPUs (AMD EPYC).", "PBEsol levels on a fine mesh in VASP, 3 runs (24 atoms): 175 to 295 s each on 16 vCPUs (AMD EPYC, Intel Xeon).", "LDA relaxation in VASP, 3 runs (12 to 24 atoms): 499 to 877 s each on 16 vCPUs (AMD EPYC).", "LDA forces on displaced atoms in VASP, 4 runs (24 atoms): 286 to 786 s each on 16 vCPUs (AMD EPYC, Intel Xeon).", "LDA permittivity and Born charges by perturbation theory in VASP (24 atoms): 1,030 s on 16 vCPUs (AMD EPYC).", "LDA relaxation under constant forces in VASP (24 atoms): 871 s on 16 vCPUs (AMD EPYC).", "LDA levels on a fine mesh in VASP (24 atoms): 166 s on 16 vCPUs (AMD EPYC).", "HSE06 single point in VASP, 2 runs (24 atoms): 667 to 707 s each on 32 vCPUs (AMD EPYC).", "dielectric-dependent hybrid single point in VASP (24 atoms): 562 s on 32 vCPUs (AMD EPYC)."]}